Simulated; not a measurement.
{"film": "amorphous MgSiO₃", "guest": "Mo", "charge": "+1", "method": "Plane-wave PAW DFT in our DFT code, at Γ, in fixed periodic cells with one added atom of the guest. Many starts were proposed by a learned potential, and r²SCAN found every structure here, with a cutoff of 330 eV, coarse grids and a held total spin. Energies are single points at those structures, with a free spin and the program's search for lower electronic states, in r²SCAN, r²SCAN+rVV10 and PBEsol at 570 eV, and in HSE06 and DD-PBE0 at 510 eV. (The cutoffs are smooth, and the program's warnings quote their upper ends, 10% higher.) Another method may prefer another site, spin or path than r²SCAN's. DD-PBE0 is PBE0 with 1/ε∞ of exact exchange, here 0.4. A full shell with a wide gap was tested for a magnetic state only in r²SCAN. There is no spin–orbit coupling, and no thermal or zero-point term. A cell's highest filled and lowest empty Kohn–Sham levels are given where they lie at the guest, shifted for its images, which can put them outside the gap.", "cells": "The film is modelled by 5 periodic cells, with no surface, which were chosen from 8 for a low energy and a wide gap. They were quenched from the melt, with springs to keep hot anions from pairing: 5 by the learned potential NEP89, under 1 GPa, at a median of about 9 K/ps. The learned potential PET-MAD-S 1.6 then annealed each briefly and kept whichever of 210 or more local disturbances lowered it, and r²SCAN+rVV10 relaxed it to zero stress. This record uses 2 of them.", "check_against_measurements": "This film and charge haven't been checked. In the method's main check, which it missed, singly charged ions' barriers in SiO₂ and As₂Se₃ were about a quarter too low. Six looser comparisons were from 56% too low to 31% too high, and four disputed or doubtful measurements were missed by factors of 2 to 9.", "known_errors": "Cells' barriers scatter by a median 21% of their mean. A missed chain leaves a barrier too high, and a missed site too low. Searched twice as hard from another seed, 11 barriers under 2.8 eV moved by a mean of 7% (37% at worst). Higher ones are usually too high: 11 moved by a mean of 12% (39% at worst), mostly downwards. The RPA, at r²SCAN's structures, differed from 113 full shells' barriers by a mean of 4%, and VASP's r²SCAN from 14 barriers by 1%. In cells four times as large, 9 barriers at charge +1 moved by a mean of 1.4%, and 3 other saddles weren't found again. Real films have rarer and deeper traps, and other defects, than a few small cells do.", "film_alone": {"atoms_in_a_cell": {"Mg": 22, "O": 66, "Si": 22}, "density_g_per_cm3": 2.81, "r²SCAN_permittivity_at_Γ_as_a_median_of_three_cells": {"static": 7.14, "optical": 2.53}, "gap_at_Γ_eV": {"r²SCAN": 4.49, "r²SCAN+rVV10": 4.39, "PBEsol": 3.8, "HSE06": 5.57, "DD-PBE0": 7.84}}, "definitions": "A cell's barrier is the highest top on the lowest chain of hops found that takes the guest from its lowest site to a site at least 10 Å away, and counts from the lowest site. The search, in r²SCAN, pulled the guest from the low sites in many directions, ran elastic bands between some of them, converged the saddles that mattered, and relaxed to both sides of each. The other methods were run only at the first site and r²SCAN's one or two highest tops, so they can miss their own highest. It's that atom's own barrier, with no field and no other defect. The charge is the whole cell's, and the barrier has no correction for its images. The film's strain energy is that of its atoms as they stand, with the guest taken away, over the untouched film. Its lasting change compares the last site with the first, each emptied and relaxed. Two of the film's atoms count as bonded up to 0.33 Å over their covalent radii's sum, unless both are Si, Ge, B or P and they share two or more N, O or C neighbours. A bond is listed as broken or made only if their distance also changes by over 0.5 Å, and a metal's contacts with metals, Si or Ge aren't listed.", "this_charge's_mean_energy_over_the_stablest_at_mid-gap_eV": {"r²SCAN": 0.82, "HSE06": 1.25}, "mean_barrier_eV": {"r²SCAN": 2.84, "r²SCAN+rVV10": 2.81, "PBEsol": 2.35, "HSE06": 2.83, "DD-PBE0": 2.91}, "methods_spread_percent_of_r²SCAN's": 20, "methods_agree_on_the_cells'_order": false, "rates": {"about": "log₁₀ of the rate a second of such a move, from each method's mean barrier, with an assumed prefactor of 10¹³ a second, no field, and the film and the charge unchanged. An error of 0.2 eV is 1.5 powers of ten at 400 °C.", "100 °C": {"r²SCAN": -25.4, "r²SCAN+rVV10": -25.0, "PBEsol": -18.7, "HSE06": -25.2, "DD-PBE0": -26.3, "r²SCAN's_slowest_and_fastest_cells": [-26.6, -24.1]}, "400 °C": {"r²SCAN": -8.3, "r²SCAN+rVV10": -8.0, "PBEsol": -4.6, "HSE06": -8.2, "DD-PBE0": -8.8, "r²SCAN's_slowest_and_fastest_cells": [-8.9, -7.6]}}, "by_cell": {"cell 1": {"search": "10 paths that a learned potential proposed, 473 pulls and 20 bands met 146 sites and 32 converged saddles, in 16,365 force calls, of which the last 4,945 gained little or nothing.", "barrier_eV": {"r²SCAN": 2.93, "r²SCAN+rVV10": 2.89, "PBEsol": 2.3, "HSE06": 2.96, "DD-PBE0": 3.15}, "r²SCAN": {"lowest_site": {"film's_bonds_changed": {"broken": {"Mg–O": 2}, "made": {"Mg–O": 3}}, "neighbours_Å": "O 2.11, O 2.19, O 2.50, Mg 3.32", "guest's_Bader_charge_e": 0.82, "cell's_moment_μB": 5.0, "guest's_Hirshfeld_moment_μB": 4.1, "highest_filled_level": {"over_the_film's_valence_edge_eV": 2.28, "share_on_the_guest": 0.7}, "film's_strain_energy_eV": 1.33, "atoms_within_3.6_Å_of_the_guest_xyz": "O -1.70 -0.36 -1.20; O 1.90 0.77 0.78; O 0.89 -2.11 1.00; O 0.24 2.79 1.51; Mg 3.16 -0.17 -0.47; Si 1.77 2.28 1.45; Si -2.53 0.88 -1.91; O 2.31 -0.39 -2.35; Mg -1.21 3.09 0.15; Mg 0.24 -2.05 2.75; O 1.08 -0.33 3.29; Mg 0.52 -0.44 -3.42; O -2.36 2.31 -1.20"}, "highest_top": {"distance_from_the_lowest_site_Å": 9.7, "film's_bonds_changed_since_then": {"broken": {"Mg–O": 7}, "made": {"Mg–O": 4}}, "neighbours_Å": "O 2.13, O 2.21, O 2.28, O 2.31", "guest's_Bader_charge_e": 1.06, "cell's_moment_μB": 3.0, "guest's_Hirshfeld_moment_μB": 2.9, "film's_strain_energy_eV": 2.96, "atoms_within_3.6_Å_of_the_guest_xyz": "O 1.38 1.46 0.69; O -1.55 -1.48 -0.55; O 1.33 -1.15 -1.46; O -1.10 2.02 0.20; Si 0.28 2.71 0.71; Si 2.28 -1.70 -0.29; Si -2.89 -0.86 0.17; O -2.49 -0.40 1.69; O 1.34 -2.62 0.75; O -1.26 1.17 -2.50; Mg -1.62 -1.03 -2.59; O 3.13 -0.60 0.57; O -3.19 0.55 -0.57; Mg 2.36 0.60 2.24; Mg -0.84 -3.24 0.36"}, "hops": [{"top_eV": 0.32, "neighbours_at_the_top_Å": "O 2.10, O 2.18, Mg 3.36, Mg 3.39", "next_site_eV": 0.08, "neighbours_there_Å": "O 2.10, O 2.18, Mg 3.47", "guest_moves_Å": 0.1, "film's_largest_move_Å": 1.5, "lesser_sites_passed": 1}, {"top_eV": 1.94, "neighbours_at_the_top_Å": "O 2.10, O 2.49, O 2.61, Mg 2.86", "next_site_eV": 1.74, "neighbours_there_Å": "O 2.09, O 2.33, O 2.36, Mg 2.83", "guest_moves_Å": 2.9, "film's_largest_move_Å": 1.0, "lesser_sites_passed": 1}, {"top_eV": 2.44, "neighbours_at_the_top_Å": "O 2.18, O 2.36, O 2.36, Mg 2.59, O 2.62", "next_site_eV": 0.99, "neighbours_there_Å": "O 2.21, O 2.33, O 2.35, O 2.80", "guest_moves_Å": 2.3, "film's_largest_move_Å": 1.1, "lesser_sites_passed": 1}, {"top_eV": 1.78, "neighbours_at_the_top_Å": "O 2.17, O 2.25, O 2.56, O 2.78", "next_site_eV": 0.9, "neighbours_there_Å": "O 2.13, O 2.26, O 2.50, O 2.76", "guest_moves_Å": 3.0, "film's_largest_move_Å": 0.6, "lesser_sites_passed": 1}, {"top_eV": 2.93, "neighbours_at_the_top_Å": "O 2.13, O 2.21, O 2.28, O 2.31", "next_site_eV": 2.3, "neighbours_there_Å": "O 2.12, O 2.19, O 2.41, O 2.49, O 2.71, Mg 2.94", "guest_moves_Å": 5.0, "film's_largest_move_Å": 2.7, "lesser_sites_passed": 5}], "film's_bonds_changed_at_the_end": {"broken": {"Mg–O": 6}, "made": {"Mg–O": 3}}, "lasting_change_in_the_film_eV": 0.02}}, "cell 2": {"search": "136 pulls and 4 bands met 65 sites and 11 converged saddles, in 4,570 force calls, of which the last 3,848 gained little or nothing.", "barrier_eV": {"r²SCAN": 2.75, "r²SCAN+rVV10": 2.74, "PBEsol": 2.4, "HSE06": 2.7, "DD-PBE0": 2.68}, "r²SCAN": {"lowest_site": {"film's_bonds_changed": {"broken": {"Mg–O": 8}, "made": {"Mg–O": 6}}, "neighbours_Å": "O 2.17, O 2.33, O 2.65, Mg 3.30", "guest's_Bader_charge_e": 0.88, "cell's_moment_μB": 5.0, "guest's_Hirshfeld_moment_μB": 4.21, "highest_filled_level": {"over_the_film's_valence_edge_eV": 2.1, "share_on_the_guest": 0.69}, "film's_strain_energy_eV": 0.49, "atoms_within_3.6_Å_of_the_guest_xyz": "O -0.82 0.15 2.00; O 1.07 -0.43 -2.02; O 2.18 -1.49 -0.07; O 2.13 1.80 -0.43; Si 2.51 -1.00 -1.60; O -1.74 -2.04 -1.67; O -1.52 2.01 -1.92; O -1.20 -2.46 1.68; Si -1.74 -1.08 2.48; O 0.92 2.51 1.92; Si 1.38 2.96 0.45; Mg -2.56 -2.09 0.14; Mg -0.85 1.97 2.86; O 0.10 3.56 -0.45"}, "highest_top": {"distance_from_the_lowest_site_Å": 7.8, "film's_bonds_changed_since_then": {"broken": {"Mg–O": 4}, "made": {"Mg–O": 6}}, "neighbours_Å": "O 2.07, O 2.18, O 2.45, O 2.62", "guest's_Bader_charge_e": 0.88, "cell's_moment_μB": 5.0, "guest's_Hirshfeld_moment_μB": 4.06, "highest_filled_level": {"over_the_film's_valence_edge_eV": 1.91, "share_on_the_guest": 0.69}, "film's_strain_energy_eV": 1.06, "atoms_within_3.6_Å_of_the_guest_xyz": "O 0.81 1.65 -0.95; O 0.04 -2.03 0.80; O -1.09 -1.63 -1.47; O -1.29 -0.36 2.26; Si -0.02 -1.42 2.36; Si -0.87 -2.82 -0.36; Si 0.17 1.62 -2.52; Si 1.69 2.54 0.10; O 0.21 0.07 -3.07; O 1.29 -0.51 2.76; O -1.42 1.75 -2.15; O -2.26 2.23 0.50; O 2.80 1.60 0.84; Si -0.70 -1.30 -3.04; O 0.73 3.19 1.24; Mg 3.14 -0.57 1.45; Si -2.08 2.74 -1.01"}, "hops": [{"top_eV": 0.48, "neighbours_at_the_top_Å": "O 2.12, O 2.64", "next_site_eV": 0.19, "neighbours_there_Å": "O 2.09, O 2.25, Mg 3.30", "guest_moves_Å": 1.4, "film's_largest_move_Å": 0.9}, {"top_eV": 0.47, "neighbours_at_the_top_Å": "O 2.26, O 2.34, O 2.46", "next_site_eV": 0.31, "neighbours_there_Å": "O 2.28, O 2.37, O 2.46, O 2.58", "guest_moves_Å": 1.9, "film's_largest_move_Å": 0.4, "lesser_sites_passed": 1}, {"top_eV": 2.75, "neighbours_at_the_top_Å": "O 2.07, O 2.18, O 2.45, O 2.62", "next_site_eV": 0.21, "neighbours_there_Å": "O 2.07, O 2.24, O 2.79", "guest_moves_Å": 7.6, "film's_largest_move_Å": 0.6, "lesser_sites_passed": 5}], "film's_bonds_changed_at_the_end": {"broken": {"Mg–O": 2}, "made": {"Mg–O": 5}}, "lasting_change_in_the_film_eV": -0.05}}}, "doubts": ["Some of these results are doubtful; see the notes after them."], "notes_on_the_results": {"doubts": ["At the highest top in cell 1, the state in r²SCAN, r²SCAN+rVV10, PBEsol and HSE06 has a moment of about 3 μB, but the structure was found with 5.", "At the highest top in cell 1, the program questions the state or energy in PBEsol, HSE06 and DD-PBE0 (changed_orbitals)."]}, "run_times": ["further relaxations at one charge, in r²SCAN at the searches' cutoff, in our DFT code, 2 runs (111 atoms): 150 to 166 s each on one H100.", "a stretch of the search for hops, in r²SCAN at the searches' cutoff, in our DFT code, 4 runs (111 atoms): 604 to 1,077 s each on one H100.", "searches for saddles and their ends with a learned potential, and not DFT, 2 runs (111 atoms): 775 to 984 s each on one shared H100.", "saddles from proposed paths, in r²SCAN at the searches' cutoff, in our DFT code (111 atoms): 338 s on one H100.", "bands that could complete a lower chain, in r²SCAN at the searches' cutoff, in our DFT code, 2 runs (111 atoms): 39 to 103 s each on one H100.", "single points in r²SCAN, with the search for lower states, in our DFT code, 7 runs (110 to 111 atoms): 96 to 839 s each on 8 vCPUs (AMD EPYC, AMD EPYC 9755, Intel Xeon).", "single points in r²SCAN, then r²SCAN+rVV10, then PBEsol, with the search for lower states, in our DFT code, 4 runs (111 atoms): 151 to 633 s each on 8 vCPUs (AMD EPYC 9755, Intel Xeon).", "single points in HSE06, then DD-PBE0, with the search for lower states, in our DFT code, 4 runs (111 atoms): 27 to 62 s each on one H100.", "relaxations of the film with the guest taken out, in r²SCAN at the searches' cutoff, in our DFT code, 2 runs (110 atoms): 593 to 748 s each on 4 vCPUs (Intel Xeon)."]}